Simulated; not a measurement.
{"formula": "CdI", "space_group": "P-3m1", "property": "spin–orbit splittings at the band edges", "method": {"name": "r²SCAN with spin–orbit coupling", "program": "dft", "known_error": "In our tests on 11 semiconductors with no atom heavier than tellurium, r²SCAN's split-off energies were typically 5% under the measured ones (in Carrier and Wei, arXiv:cond-mat/0403409), while its gaps are usually too narrow, and its spin splittings have had only one test against measurement (Sakano et al., arXiv:1205.3005)."}, "notes": ["The bands, and so the gap, were made self-consistent with spin–orbit coupling, with no atom moved.", "The crystal has an inversion, which with time reversal keeps every level twofold, so no band's spins are split.", "The remaining notes are on the crystal's structure and ground state.", "The gap of a halide in r²SCAN+rVV10 is typically 25 to 35% too narrow, by our tests.", "With spin–orbit coupling a gap in r²SCAN+rVV10 is usually too narrow, so it needn't be nearer the real one than the gap without."], "structure": {"cell": {"a": 4.26, "c": 9.432}, "sites": [["Cd", "2c", 0, 0, 0.1408], ["I", "2d", "1/3", "2/3", 0.3162]], "relaxed_in": "r²SCAN+rVV10", "starting_structure": "a calculated one from the Alexandria database"}, "values": {"r²SCAN_gap_without_the_coupling_eV": 2.21, "r²SCAN_gap_with_the_coupling_eV": 2.09, "valence_top_at": "A", "conduction_bottom_at": "A", "valence_spin_splitting_meV": 0, "valence_spin_splitting_coefficient_α_eV_Å": 0, "conduction_spin_splitting_meV": 0, "conduction_spin_splitting_coefficient_α_eV_Å": 0}, "ground_state": {"method": "r²SCAN+rVV10", "program": "dft", "energy_above_hull_meV_per_atom": 57, "magnetic_order": "none"}, "notes_on_the_results": {"notes": ["Without the coupling, neither edge is a threefold level that lies clear of the other bands, so no split-off energy is given.", "The remaining notes are on the crystal's structure and ground state.", "The crystal's relaxation began in space group C2/m with 4 atoms in the primitive cell, and ended within 0.03 Å of the higher symmetry of space group P-3m1."]}, "run_times": {"this_property": ["r²SCAN single point, 2 runs (4 atoms): 6 s (64 k-points) and 12 s (240 k-points) on 4 vCPUs (Intel Xeon).", "r²SCAN single point with band energies, 2 runs (4 atoms, 64 k-points): 9 s (bands at 41 k-points) and 13 s (bands at 127 k-points) on 4 vCPUs (Intel Xeon).", "r²SCAN+SOC single point with band energies (4 atoms, 64 k-points, with a search for the band edges over many further k-points): 8 s on 16 vCPUs (Intel Xeon).", "Together these used 4.8 vCPU-minutes."]}}